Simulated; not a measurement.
{"formula": "CuRh2S4", "space_group": "Fd-3m", "property": "relaxed structure and formation energy", "method": {"name": "r²SCAN", "program": "dft", "known_error": "On compounds other than oxides and halides in our tests, it missed measured formation enthalpies by 0.06 eV per atom and volumes by 1.6% on average. Its competing phases and elements may have used any of our builds. Put on one zero, their energies agreed within 0.13 meV per atom in nine of ten, but about one magnetic run in fifty ended in another state."}, "notes": ["A learned potential took the relaxation's first steps, and DFT finished it. No distortion of lower symmetry was looked for, except any that an order of spins or orbitals brings, so the crystal may be unstable against one.", "The hull is built from a list of measured and predicted phases of these elements, in the same method. Most of those were relaxed by a learned potential and then loosely by DFT, which in a few left the potential's cell as it was.", "In our tests the cohesive energies of 22 transition metals missed by 0.4 eV per atom on average, and a compound carries its elements' errors in proportion.", "The states at the Fermi level are averaged over about 0.1 eV.", "The formation energy is relative to fcc Cu, fcc Rh and orthorhombic S₈.", "Our list of phases has no other structure of this formula, so none was compared."], "structure": {"origin_choice": 2, "cell": {"a": 9.804}, "sites": [["Cu", "8a", 0.125, 0.125, 0.125], ["Rh", "16d", 0.5, 0.5, 0.5], ["S", "32e", 0.2588, 0.2588, 0.2588]], "relaxed_in": "r²SCAN", "before_relaxation": {"source": "a measured one from the Crystallography Open Database", "space_group": "Fd-3m", "origin_choice": 2, "cell": {"a": 9.791}, "sites": [["Cu", "8a", 0.125, 0.125, 0.125], ["Rh", "16d", 0.5, 0.5, 0.5], ["S", "32e", 0.259, 0.259, 0.259]]}}, "values": {"formation_energy_eV_per_atom": -0.576, "energy_above_hull_meV_per_atom": 0, "cohesive_energy_eV_per_atom": 4.38, "band_gap_eV": 0.0, "states_at_fermi_level_per_eV_per_atom": 0.75, "unenhanced_sommerfeld_coefficient_mJ_per_K2_per_mol_of_atoms": 1.77, "density_g_per_cm3": 5.6, "volume_Å3_per_atom": 16.83, "magnetic_order": "none", "dimensions_of_bonding": 3, "is_polar": false, "nearest_neighbours_Å": {"Cu–S": 2.27, "Rh–S": 2.37}, "neighbours": {"Cu": "4 S at 2.27 Å [CuS₄ tetrahedron]", "Rh": "6 S at 2.37 Å [RhS₆ octahedron, angles 86 to 94°]", "S": "1 Cu at 2.27 Å and 3 Rh at 2.37 Å"}, "shortest_distances_of_other_pairs_Å": {"Rh–Rh": 3.47}, "lowest_mixture_of_other_formulas": [{"formula": "Rh2S3", "space_group": "Pbcn", "share_of_atoms": 0.714, "formation_energy_eV_per_atom": -0.626, "structure_is_from": "the Materials Project"}, {"formula": "CuS", "space_group": "R-3m", "share_of_atoms": 0.286, "formation_energy_eV_per_atom": -0.293, "structure_is_from": "our own calculations"}], "energy_above_that_mixture_meV_per_atom": -46}, "measured": ["Measured at an unlisted temperature: a = 9.791 Å (Riedel et al., Journal of Solid State Chemistry, 1981; COD 9012150). The relaxed volume is 0.4% larger. In the measured cell, the relaxed fractional coordinates put every atom within 0.01 Å of its measured place.", "The measured superconducting critical temperature is 4.7 K (quoted by Hart et al., arXiv:cond-mat/9906209, 1999).", "Measured: density 5.48 g/cm³ (cuprorhodisite).", "Measured: volume 16.76 Å³/atom (diffraction)."], "notes_on_the_results": {"notes": ["Through its 4 S, Cu shares corners with 12 Rh. Through its 6 S, Rh shares edges with 6 Rh, and corners with 6 Cu.", "The CuS in the mixture lies 8 meV per atom below a measured form, which is in space group P6_3/mmc (COD 9009723).", "The relaxed crystal is itself among the listed phases, one from the Materials Project, and the Materials Project or the COD lists a sample in its space group.", "No lower state came from starting with parallel or opposed spins."]}, "run_times": {"relaxation_and_ground_state": ["r²SCAN single point, 7 runs (14 atoms): from 4 s (5×5×5 k-mesh, light settings) to 17 s (5×5×5 k-mesh, spin-polarised, light settings) on 4 vCPUs, summing to 80 s.", "r²SCAN single point, 2 runs (spin-polarised, light settings): 7 s (14 atoms, 5×5×5 k-mesh) and 16 s (28 atoms, 108 k-points) on 16 vCPUs (Intel Xeon).", "r²SCAN single point (28 atoms, 108 k-points, spin-polarised, light settings): 3 s on one H100 GPU.", "r²SCAN relaxation (14 atoms, 6×6×6 k-mesh, 4 steps): 22 s on 4 vCPUs (Intel Xeon Platinum 8259CL).", "r²SCAN single point with band energies (14 atoms, 6×6×6 k-mesh, bands at 45 k-points): 16 s on 4 vCPUs (Intel Xeon 6975P-C).", "Together these used 14 vCPU-minutes and 3 s of an H100."]}}